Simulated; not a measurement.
{"formula": "BaRhAl9", "space_group": "P6_3/mmc", "property": "relaxed structure and formation energy", "method": {"name": "r²SCAN", "program": "dft", "known_error": "On alloys and other crystals with few anions or none in our tests, it missed measured formation enthalpies by 0.05 eV per atom and volumes by 1.5% on average. Its competing phases and elements may have used one too. Put on one zero, their energies agreed within 0.13 meV per atom in nine of ten, but about one magnetic run in fifty ended in another state."}, "notes": ["A learned potential took the relaxation's first steps, and DFT finished it. No distortion of lower symmetry was looked for, except any that an order of spins or orbitals brings, so the crystal may be unstable against one.", "The hull is built from a list of measured and predicted phases of these elements, in the same method. Most of those were relaxed by a learned potential and then loosely by DFT, which in a few left the potential's cell as it was.", "In our tests the cohesive energies of 22 transition metals missed by 0.4 eV per atom on average, and a compound carries its elements' errors in proportion.", "The states at the Fermi level are averaged over about 0.1 eV.", "A label such as Al1 counts that element's sites, in the structure's order.", "The formation energy is relative to bcc Ba, fcc Rh and fcc Al.", "Our list of phases has no other structure of this formula, so none was compared."], "structure": {"cell": {"a": 7.582, "c": 8.356}, "sites": [["Ba", "2b", 0, 0, 0.25], ["Rh", "2c", "1/3", "2/3", 0.25], ["Al", "6h", 0.5259, 0.0518, 0.25], ["Al", "12k", 0.2107, 0.4214, 0.0118]], "relaxed_in": "r²SCAN", "before_relaxation": {"source": "a guess, made by putting other elements into another crystal's structure, and relaxing or resizing it with learned potentials", "space_group": "P6_3/mmc", "cell": {"a": 7.517, "c": 8.427}, "sites": [["Ba", "2b", 0, 0, 0.25], ["Rh", "2c", "1/3", "2/3", 0.25], ["Al", "6h", 0.5296, 0.0592, 0.25], ["Al", "12k", 0.2105, 0.421, 0.0153]]}}, "values": {"formation_energy_eV_per_atom": -0.389, "energy_above_hull_meV_per_atom": 6, "cohesive_energy_eV_per_atom": 4.01, "band_gap_eV": 0.0, "states_at_fermi_level_per_eV_per_atom": 0.38, "unenhanced_sommerfeld_coefficient_mJ_per_K2_per_mol_of_atoms": 0.89, "density_g_per_cm3": 3.86, "volume_Å3_per_atom": 18.91, "magnetic_order": "none", "dimensions_of_bonding": 3, "is_polar": false, "nearest_neighbours_Å": {"Rh–Al": 2.53, "Ba–Al": 3.41}, "neighbours": {"Ba": "18 Al (6 at 3.41, 6 at 3.53 and 6 at 3.81 Å)", "Rh": "9 Al (3 at 2.53 and 6 at 2.56 Å) [tricapped trigonal prism]", "Al1": "1 Rh at 2.53 Å, 10 Al (4 at 2.80, 4 at 2.98 and 2 at 3.20 Å) and 2 Ba at 3.81 Å", "Al2": "1 Rh at 2.56 Å, 8 Al at 2.77 to 2.98 Å and 2 Ba at 3.41 and 3.53 Å"}, "lowest_mixture_of_other_formulas": [{"formula": "BaRh2Al9", "space_group": "P6/mmm", "share_of_atoms": 0.545, "formation_energy_eV_per_atom": -0.606, "structure_is_from": "OQMD"}, {"formula": "BaAl4", "space_group": "I4/mmm", "share_of_atoms": 0.227, "formation_energy_eV_per_atom": -0.28, "structure_is_from": "the Materials Project"}, {"formula": "Al", "share_of_atoms": 0.227}], "energy_above_that_mixture_meV_per_atom": 6}, "notes_on_the_results": {"notes": ["The relaxed crystal is itself among the listed phases, one built by analogy with a form of CaNiAl₉.", "No moments survive from a start with parallel spins."]}, "run_times": {"relaxation_and_ground_state": ["The learned potential PET-MAD, first guess at the structure, which DFT may not use (22 atoms): 11 s on 4 vCPUs (Intel Xeon).", "r²SCAN single point, 2 runs (22 atoms): 11 s (5×5×5 k-mesh, light settings) and 18 s (3×3×3 k-mesh, spin-polarised) on 4 vCPUs (AMD EPYC).", "r²SCAN single point, 2 runs (22 atoms): 10 s (5×5×5 k-mesh, spin-polarised, light settings) and 11 s (294 k-points) on 16 vCPUs (AMD EPYC).", "r²SCAN relaxation (22 atoms, 5×5×5 k-mesh, 6 steps): 10 s on 16 vCPUs (AMD EPYC).", "r²SCAN single point with band energies (22 atoms, 135 k-points, bands at 72 k-points): 12 s on 16 vCPUs (AMD EPYC).", "Together these used 14 vCPU-minutes."]}}